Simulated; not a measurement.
{"material": "amorphous Hf₅₂Al₄₈ oxide", "nominal_atomic_percent": {"Al": 17.39, "Hf": 18.84, "O": 63.77}, "how_its_cells_were_made": "The learned potential PET-MAD-S 1.6 cooled 6 melts of about 101 atoms (starting temperature 4100 to 4400 K) at 90 to 97 K/ps, with its pressure corrected to DFT's, to 45% of their starting temperature, and then to 300 K in a few ps. VASP, in r²SCAN+rVV10 without spin, then relaxed each glass's atoms and volume at 0 K. Springs kept the hot anions from pairing. So fast a quench leaves more disorder than a real glass has, and the composition may really crystallise or unmix.", "cell": "Number 4 of 6. One cell's values scatter about the glass's.", "atoms_in_the_cell": {"Al": 18, "Hf": 19, "O": 65}, "structure": {"method": "A learned potential's quench, last relaxed in r²SCAN+rVV10 by our DFT code.", "cubic_cell_side_angstrom": 10.424, "positions_angstrom": {"Al": [[5.84, 8.5, 9.35], [1.58, 9.3, 3.34], [8.7, 1.51, 2.93], [3.07, 9.98, 5.74], [0.7, 6.35, 4.36], [10.14, 5.87, 7.14], [5.81, 9.35, 6.7], [2.7, 4.88, 1.16], [6.81, 3.4, 1.4], [2.45, 5.51, 8.7], [0.57, 8.58, 6.88], [8.23, 9.08, 4.74], [8.65, 8.74, 8.39], [0.68, 7.24, 9.84], [6.33, 4.41, 4.43], [3.65, 7.83, 7.69], [10.03, 3.45, 4.82], [5.73, 6.02, 1.7]], "Hf": [[6.76, 6.42, 6.64], [6.77, 8.75, 1.93], [2.49, 2.0, 3.27], [9.55, 7.37, 2.07], [7.89, 3.39, 7.21], [10.14, 3.88, 1.63], [10.37, 0.77, 5.72], [5.63, 0.85, 3.67], [0.35, 2.81, 8.66], [4.67, 0.79, 0.63], [4.73, 2.15, 6.26], [5.09, 3.65, 9.17], [2.62, 0.33, 8.68], [2.68, 4.59, 6.01], [4.12, 7.13, 4.13], [10.37, 10.41, 0.63], [7.35, 0.9, 9.18], [7.85, 5.84, 9.96], [3.15, 7.86, 0.87]], "O": [[6.28, 10.03, 10.4], [7.14, 9.76, 7.89], [8.75, 2.24, 8.71], [0.44, 4.81, 5.53], [3.39, 3.12, 4.88], [0.82, 6.07, 8.52], [9.42, 9.41, 6.35], [0.39, 7.11, 5.98], [2.89, 7.35, 9.29], [3.27, 9.85, 0.06], [0.9, 8.58, 0.72], [7.51, 7.82, 9.49], [2.46, 5.98, 4.45], [5.7, 7.35, 3.0], [10.41, 8.42, 8.56], [3.4, 4.56, 9.91], [9.11, 3.2, 3.39], [0.63, 3.78, 10.31], [9.49, 4.37, 7.86], [7.05, 1.83, 2.4], [8.58, 6.79, 7.49], [3.05, 8.41, 2.92], [5.1, 9.98, 2.16], [4.37, 3.86, 7.26], [6.93, 8.25, 5.81], [9.17, 0.28, 4.11], [9.7, 1.72, 1.47], [4.61, 9.42, 8.21], [6.79, 4.83, 8.29], [1.74, 6.28, 0.73], [3.92, 5.92, 1.97], [7.64, 4.76, 5.63], [4.17, 8.51, 5.73], [6.03, 2.72, 4.8], [5.18, 7.72, 0.45], [10.27, 5.53, 2.92], [1.81, 3.88, 7.71], [1.9, 3.64, 2.18], [4.26, 2.01, 2.19], [5.28, 5.69, 5.17], [3.92, 1.79, 9.35], [8.34, 4.11, 0.75], [3.31, 0.91, 6.85], [6.28, 2.18, 7.79], [8.4, 7.71, 3.65], [6.95, 9.8, 3.68], [7.45, 6.72, 1.37], [1.45, 0.37, 2.42], [1.42, 9.79, 5.08], [9.65, 6.47, 0.16], [5.45, 7.27, 7.91], [0.57, 7.9, 3.4], [2.25, 9.05, 7.31], [3.63, 0.56, 4.32], [5.75, 0.39, 5.75], [0.85, 1.09, 7.46], [1.14, 1.11, 9.87], [9.17, 2.41, 5.98], [5.97, 4.86, 0.26], [3.13, 6.18, 7.14], [8.98, 10.23, 9.55], [8.8, 9.27, 1.56], [0.89, 2.21, 4.57], [6.3, 4.55, 2.7], [6.2, 2.3, 0.02]]}}, "density": {"method": "The volume that VASP's r²SCAN+rVV10 gave after the learned potential's quench.", "known_error": "It was 4% from the measured density (root mean square) in 45 oxide glasses and dense films.", "g_per_cm3": 7.21}, "thermal_conductivity": {"method": "Calculated by the harmonic theory of Allen and Feldman, in r²SCAN+rVV10 without spin, by our plane-wave PAW DFT code. That relaxed the cell's atoms again at its volume, to 0.003 eV/Å, and found its force constants by perturbation theory, at 500 eV and Γ. They were interpolated to 4×4×4 wavevectors, with the long-ranged forces of the Born charges. A mode's diffusivity sums its couplings to the others by the heat flux, and we gave that sum's delta function a Gaussian's standard deviation of 1.3 meV, which is four spacings of the lower half of the modes. The modes have Bose–Einstein statistics, and the structure is frozen at every temperature. Anharmonicity, the long free paths of sound waves, any electrons' heat and a film's interfaces are left out.", "known_error": "It usually reads low, and it failed its check on films. For about 55 bulk oxide glasses at room temperature, it gave a median 0.8 of the measured value, and 0.65 to 1.1 for eight in ten. About a quarter of those were measured as diffusivities, which we multiplied by our own heat capacities. For 19 oxide and nitride films the median was 0.8 too, but that range was 0.5 to 1.6, and it predicted the changes between one laboratory's films no better than assuming none. In–Zn and In–Ga–Zn oxides read 0.45 to 0.75, and no oxide of Hf or Zr could be checked. Other temperatures are nearly unchecked, and the cold values can be much lower still, as Si₃N₄'s was at 100 K.", "at_300_k_w_per_m_k": 0.987, "along_x_y_and_z_at_300_k_w_per_m_k": [1.04, 0.943, 0.977], "by_temperature_w_per_m_k": {"100 K": 0.405, "150 K": 0.607, "200 K": 0.772, "250 K": 0.896, "300 K": 0.987, "400 K": 1.1, "500 K": 1.17, "600 K": 1.21}}, "dielectric_response": {"method": "Perturbation theory in r²SCAN+rVV10 by our DFT code, on a shifted 2×2×2 mesh, with the ions' part from the harmonic modes at Γ. One soft mode can dominate that part in a cell.", "known_error": "These weren't themselves checked against measurements. In 356 oxide cells both constants were a median 2% above those of a method in VASP, whose static constant erred by about 25% against measured oxides. That one was 1.6 to 1.8 times too high for five of nine films with much La or Zr, and only 0.4 to 0.6 of the four highest measured constants, those of Nb₂O₅, SrTa₂O₆, LaLuO₃ and a bismuth borate.", "electronic_dielectric_constant": 3.84, "static_dielectric_constant": 22.7, "mean_born_charges_e": {"Al": 3.03, "Hf": 4.91, "O": -2.27}}, "run_times": ["r²SCAN+rVV10 relaxation, perturbation theory with a field and Allen–Feldman sums in our DFT code (102 atoms): 671 s on 16 vCPUs (AMD EPYC)."]}